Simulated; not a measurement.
{"formula": "Cs2KGaF6", "space_group": "Fm-3m", "property": "electric field gradients and quadrupole couplings", "method": {"name": "r²SCAN", "program": "dft", "known_error": "In our tests on 74 crystals, 83 quadrupole couplings of various elements lay typically 10% from the measured ones, and within 25% four times in five, though small ones can be far off."}, "notes": ["The gradients are for atoms at rest. Vzz is the tensor's principal value of largest size.", "The remaining notes are on the crystal's structure and ground state.", "The gap of a halide in r²SCAN is typically 25 to 35% too narrow, by our tests."], "structure": {"cell": {"a": 8.977}, "sites": [["Cs", "8c", 0.25, 0.25, 0.25], ["K", "4a", 0, 0, 0], ["Ga", "4b", 0.5, 0.5, 0.5], ["F", "24e", 0.2877, 0, 0]], "relaxed_in": "r²SCAN", "starting_structure": "a calculated one from the Materials Project"}, "values": {"sites": {"Cs": {"Vzz_1e21_V_per_m2": 0.0}, "K": {"Vzz_1e21_V_per_m2": 0.0}, "Ga": {"Vzz_1e21_V_per_m2": 0.0}, "F": {"Vzz_1e21_V_per_m2": 8.15, "asymmetry": 0.0, "Vzz_axis": "along ⟨100⟩ (towards a neighbouring Ga)"}}}, "ground_state": {"method": "r²SCAN", "program": "dft", "energy_above_hull_meV_per_atom": 0, "magnetic_order": "none"}, "notes_on_the_results": {"notes": ["Among the atoms of F, Vzz lies along 3 different directions.", "By Löwdin's projections, F's p orbital along the axis of Vzz holds 1.82 electrons, and the two across it 1.91 each on average. These counts move charge from anions to cations, so they compare only between sites with like neighbours, and to about 0.03 electron. In our tests an imbalance of under 0.2 electron followed the gradient poorly."]}, "run_times": {"this_property": ["r²SCAN single point with electric field gradients (10 atoms, 6×6×6 k-mesh): 4 s on 4 vCPUs (Intel Xeon).", "r²SCAN single point (10 atoms, 6×6×6 k-mesh): 5 s on 4 vCPUs (Intel Xeon).", "Together these used 36 vCPU-seconds."]}}